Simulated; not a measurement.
{"formula": "SrMgBiH", "space_group": "P4/nmm", "property": "relaxed structure and formation energy", "method": {"name": "r²SCAN", "program": "dft", "known_error": "On compounds other than oxides and halides in our tests, it missed measured formation enthalpies by 0.06 eV per atom and volumes by 1.6% on average. Its competing phases and elements may have used any of our builds. Put on one zero, their energies agreed within 0.13 meV per atom in nine of ten, but about one magnetic run in fifty ended in another state."}, "notes": ["A learned potential took the relaxation's first steps, and DFT finished it. No distortion of lower symmetry was looked for, except any that an order of spins or orbitals brings, so the crystal may be unstable against one.", "The values with spin–orbit coupling rest on a further run, with no atom moved. All the others leave it out. In our tests on four compounds of Pb, formation energies lay 0.12 eV per atom below measured enthalpies on average without the coupling, and 0.03 below with it.", "The hull is built from a list of measured and predicted phases of these elements, in the same method. Most of those were relaxed by a learned potential and then loosely by DFT, which in a few left the potential's cell as it was.", "Without spin–orbit coupling, which lowers free atoms of Tl, Pb, Bi and Po, the cohesive energy is too high.", "The formation energy leaves out zero-point energy, which matters with so much hydrogen.", "The formation energy is relative to fcc Sr (ferromagnetic in r²SCAN, unlike the real metal; the moments lower that metal by about 8 meV per Sr atom), hcp Mg, rhombohedral Bi and H₂ molecules.", "Our list of phases has no other structure of this formula, so none was compared.", "Without spin–orbit coupling, the gap in r²SCAN of a compound of Pb, Bi or Po can be far wider than the real one, as it is in PbTe and Bi₂Te₃.", "With spin–orbit coupling a gap in r²SCAN is usually too narrow, so it needn't be nearer the real one than the gap without."], "structure": {"origin_choice": 2, "cell": {"a": 4.566, "c": 9.28}, "sites": [["Sr", "2c", 0.25, 0.25, 0.3761], ["Mg", "2a", 0.75, 0.25, 0], ["Bi", "2c", 0.25, 0.25, 0.8011], ["H", "2b", 0.75, 0.25, 0.5]], "relaxed_in": "r²SCAN", "before_relaxation": {"source": "a calculated one from the Alexandria database", "space_group": "P4/nmm", "origin_choice": 2, "cell": {"a": 4.584, "c": 9.301}, "sites": [["Sr", "2c", 0.25, 0.25, 0.3769], ["Mg", "2a", 0.75, 0.25, 0], ["Bi", "2c", 0.25, 0.25, 0.7966], ["H", "2b", 0.75, 0.25, 0.5]]}}, "values": {"formation_energy_eV_per_atom": -0.729, "energy_above_hull_meV_per_atom": 0, "cohesive_energy_eV_per_atom": 2.76, "band_gap_eV": 0.82, "gap_is_direct": false, "least_direct_gap_eV": 1.37, "density_g_per_cm3": 5.52, "volume_Å3_per_atom": 24.19, "magnetic_order": "none", "formation_energy_with_spin_orbit_eV_per_atom": -0.709, "band_gap_with_spin_orbit_eV": 0.38, "least_direct_gap_with_spin_orbit_eV": 0.83, "dimensions_of_bonding": 3, "is_polar": false, "nearest_neighbours_Å": {"Sr–H": 2.56, "Mg–Bi": 2.94}, "neighbours": {"Sr": "4 H at 2.56 Å and 4 Bi at 3.62 Å [1 more Bi at 3.94 Å]", "Mg": "4 Bi at 2.94 Å and 4 Mg at 3.23 Å", "Bi": "4 Mg at 2.94 Å and 4 Sr at 3.62 Å [1 more Sr at 3.94 Å]", "H": "4 Sr at 2.56 Å [HSr₄ tetrahedron, angles 102 to 127°]"}, "shortest_distances_of_other_pairs_Å": {"Sr–Sr": 3.96}, "lowest_mixture_of_other_formulas": [{"formula": "SrMgH4", "space_group": "Cmc2_1", "share_of_atoms": 0.375, "formation_energy_eV_per_atom": -0.487, "structure_is_from": "the Materials Project"}, {"formula": "SrMg2Bi2", "space_group": "P-3m1", "share_of_atoms": 0.312, "formation_energy_eV_per_atom": -0.76, "structure_is_from": "the Materials Project"}, {"formula": "Sr2MgBi2", "space_group": "Cmc2_1", "share_of_atoms": 0.312, "formation_energy_eV_per_atom": -0.971, "structure_is_from": "OQMD"}], "energy_above_that_mixture_meV_per_atom": -6}, "notes_on_the_results": {"notes": ["Through its 4 H, Sr shares edges with 4 Sr, and corners with 4 Sr (Sr–H–Sr 127°). That count leaves out Mg and Bi.", "The relaxed crystal is itself among the listed phases, one from Alexandria.", "No moments survive from a start with parallel spins.", "The band gap is indirect, from Z to M. The least direct gap lies at Γ."]}, "run_times": {"relaxation_and_ground_state": ["The learned potential PET-MAD, first guess at the structure, which DFT may not use (8 atoms): 11 s on 4 vCPUs (AMD EPYC).", "r²SCAN single point, 3 runs (8 atoms): from 10 s (75 k-points, spin-polarised) to 10 s (64 k-points) on 4 vCPUs (Intel Xeon), summing to 30 s.", "r²SCAN relaxation (8 atoms, 75 k-points, 4 steps): 11 s on 4 vCPUs (Intel Xeon).", "r²SCAN single point with band energies, 2 runs (8 atoms, 128 k-points): 14 s (bands at 9 k-points) and 18 s (bands at 73 k-points) on 4 vCPUs (Intel Xeon).", "r²SCAN+SOC single point with band energies (8 atoms, 64 k-points, bands at 11 k-points): 24 s on 4 vCPUs (Intel Xeon).", "r²SCAN+SOC single point with band energies (8 atoms, 64 k-points, with a search for the band edges over many further k-points): 9 s on 16 vCPUs (Intel Xeon).", "Together these used 9.6 vCPU-minutes."]}}